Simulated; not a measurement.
{"formula": "GaAlO3", "space_group": "Pna2_1", "property": "point defect", "of": {"defect": "interstitial O"}, "method": {"name": "r²SCAN supercell at one k-point, searched from several starting structures in PBEsol, corrected for its size, and set against HSE06's band edges", "program": "VASP 6.6.1, with our DFT code for the band edges and the permittivity, and pydefect 0.10.1 for the correction"}, "notes": ["Charges from 0 to −2 were calculated, in a supercell of 80 atoms whose images lie 9.8 Å apart. There, at one mean-value k-point, away from Γ, VASP relaxed nine defect structures with PBEsol, and then, with r²SCAN, the best at each charge that the defect held. A relaxation stops, often at its first step in the second functional, once it is predicted to gain under 4 meV more in the first or 8 meV in the second, and that gain is counted. One that runs out of steps may have up to 50 meV left. The size correction (after Kumagai and Oba) uses a static permittivity of 13.6 to 15.5 by axis.", "Only its likeliest places were calculated, so a lower one may have been missed. Only the nearest neighbours are listed, so longer bonds may be left out. HSE06 often makes so wide a gap too narrow, by a few tenths of an eV or, in the widest, by over 2 eV, so levels may lie further from one edge or both than is given, and one just inside the true gap may be missed. The edges' error also passes into the formation energies of charged states, and of those with a shallow or localised carrier.", "The remaining notes are on the crystal's structure and ground state.", "The gap in r²SCAN is typically 20 to 30% too narrow, by our tests."], "caution": "Some of these results are doubtful; see the notes after them.", "values": {"host_band_gap_eV": 5.28, "stable_charges": [0, -2], "further_charges_may_be_stable": true, "transition_levels": [{"charges": "0/-2", "above_valence_band_eV": 3.42, "below_conduction_band_eV": 1.86}], "formation_energy_with_fermi_level_at_valence_band_top_eV": {"0": 3.42, "-1": 7.42, "-2": 10.27}, "formation_energy_with_fermi_level_in_mid_gap_eV": 3.42, "growth_for_these_energies": {"favours_the_defect": "most", "chemical_potentials_from_elements_at_0_K_eV": {"O": -1.1}, "in_equilibrium_with": ["the phases into which the crystal would decompose, in its place", "O₂ gas at 1000 K and 1 bar"]}, "opposite_growth": {"chemical_potentials_from_elements_at_0_K_eV": {"O": -3.36}, "in_equilibrium_with": ["the phases into which the crystal would decompose, in its place", "solid Ga₂O₃ from the Materials Project", "solid GaO from our own calculations"], "adds_to_formation_energy_eV": 2.26}}, "structure": {"cell": {"a": 4.94, "b": 8.513, "c": 9.063}, "sites": [["Ga", "4a", 0.1811, 0.1495, 0], ["Ga", "4a", 0.1848, 0.8421, 0.1862], ["Al", "4a", 0.1787, 0.4659, 0.2016], ["Al", "4a", 0.1888, 0.1576, 0.4093], ["O", "4a", 0.0175, 0.6793, 0.0592], ["O", "4a", 0.0301, 0.3359, 0.0597], ["O", "4a", 0.0372, 0.0126, 0.5605], ["O", "4a", 0.1491, 0.8308, 0.8223], ["O", "4a", 0.1511, 0.5073, 0.7909], ["O", "4a", 0.1685, 0.155, 0.7954]], "relaxed_in": "r²SCAN", "starting_structure": "a calculated one from the Materials Project"}, "ground_state": {"method": "r²SCAN", "program": "our DFT code", "energy_above_hull_meV_per_atom": 30, "magnetic_order": "none"}, "notes_on_the_results": {"notes": ["Aligned by the mean electrostatic potential, HSE06's valence-band top lies 0.87 eV below r²SCAN's, and its conduction-band bottom 0.26 eV above r²SCAN's, whose gap is 4.15 eV with the supercell's settings. Unless it is said below, a deep level stays put while those edges move, so its depth changes by that edge's shift.", "The level (0/−2) takes more than one electron at once (negative U), and there the charge −1 lies 0.57 eV higher.", "At a charge of −2, it has 3 Ga at 1.89 to 2.05 Å, 1 Al at 2.00 Å and 2 O at 2.27 Å, and one O atom has moved 0.8 Å away from it. At a charge of 0, it has 1 O at 1.42 Å.", "These energies put the crystal 30 meV per atom above its competing phases of other formulas, which is within the functional's error, so it is taken as level with them, which narrows the chemical potentials' range or fixes them. From its element at 0 K, whatever else that would form, it costs 1.10 eV less.", "No run was made at a positive charge, since the search stops where PBEsol shows no level of the defect's own for more holes, so such a state isn't ruled out.", "O₂ is taken as no richer than at 1000 K and 1 bar, and all else is at 0 K. With the Fermi level less than 0.15 eV below the conduction-band bottom its energy is below zero, so it would form until it had pushed the Fermi level back.", "Another form of this crystal is 3 meV per atom lower, so this one may be unstable to a distortion that this supercell can't hold."], "on_the_method": {"known_error": "This sort of defect wasn't checked systematically, but donors' levels deeper than 0.1 eV were 0.4 eV from measured ones on average, and anion vacancies' 0.6 eV; formation energies were 0.5 eV off for Schottky and Frenkel pairs, nearly all in halides, and a like calculation of neutral oxygen vacancies was 0.8 eV off."}}, "run_times": {"this_property": ["Our DFT code, r²SCAN single point (40 atoms, 24 k-points): 20 s on 4 vCPUs (AMD EPYC).", "Our DFT code, HSE06 single point with band energies (40 atoms, 16 k-points, bands at 1 k-point): 2.2 min on 16 vCPUs (AMD EPYC).", "Our DFT code, r²SCAN single point with band energies (40 atoms, 54 k-points, bands at 4 k-points): 14 s on 16 vCPUs (AMD EPYC).", "Our DFT code, r²SCAN DFPT Γ-point phonons, permittivity and Born charges with their ground state (40 atoms, 24 k-points, further k-points of its own for the field's response): 2.5 min on 16 vCPUs (AMD EPYC).", "pydefect, finite-size charge corrections, 6 runs: 2 to 3 s each on 4 vCPUs (AMD EPYC), summing to 17 s.", "Its runs, timed or not, include those on the perfect crystal, and any on an element, but not those behind its hull of competing phases."]}}